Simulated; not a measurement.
{"formula": "PdU2S4", "space_group": "Fdd2", "property": "refractive index and optical absorption", "method": {"name": "r²SCAN by independent particles, moved to HSE06's gap, without excitons, local fields, phonons or spin–orbit coupling", "program": "dft", "known_error": "In our test on PbTe, whose gap spin–orbit coupling nearly closes, this method falsely made it a solar cell of 28% efficiency."}, "notes": ["Spin–orbit coupling, which is left out, splits a partly filled f shell, and may change the gap and this spectrum markedly.", "The onsets share the error of HSE06's gap. We have no test on such magnets, and in our tests on four magnetic dioxides of actinides HSE06 missed the measured gap by 0.3 eV on average.", "The remaining notes are on the crystal's structure and ground state.", "A partly filled 5f shell has several states in r²SCAN, and a calculation can end in one that is up to 0.1 eV per atom above the lowest, with another gap and another ranking of the magnetic orders.", "The ground state's moments on uranium are the spins alone, without the orbital moments that spin–orbit coupling brings. The real moments on uranium, and their order, may be quite different, or they may vanish.", "r²SCAN puts the filled 5f levels of uranium too high and the empty ones too low, so the real gap may be much wider than r²SCAN's.", "With spin–orbit coupling a gap in r²SCAN is usually too narrow, so it needn't be nearer the real one than the gap without.", "r²SCAN can choose the wrong magnetic order, or give one to a crystal that really has none."], "caution": "Some of these results are doubtful; see the notes after them.", "structure": {"cell": {"a": 10.788, "b": 13.202, "c": 8.473}, "sites": [["Pd", "8a", 0, 0, 0], ["U", "16b", 0.0452, 0.2255, 0.8902], ["S", "16b", 0.0295, 0.1258, 0.6029], ["S", "16b", 0.0828, 0.1388, 0.1846]], "relaxed_in": "r²SCAN", "starting_structure": "a measured one from the Crystallography Open Database"}, "values": {"refractive_index_at_long_wavelengths": 3.58, "electronic_permittivity": 12.8, "refractive_index_at_589_nm": 3.39, "refractive_index_at_589_nm_by_polarisation": {"along a": 3.08, "along b": 3.5, "along c": 3.57}, "birefringence_at_long_wavelengths": 0.651, "birefringence_at_589_nm": 0.483, "abbe_number": null, "onset_of_direct_absorption_at_1_per_μm_eV": 1.11, "onset_above_band_gap_eV": 0.08, "onset_of_direct_absorption_at_10_per_μm_eV": 1.2, "direct_absorption_at_589_nm_per_μm": 22, "efficiency_of_an_ideal_solar_cell_0.5_μm_thick_by_direct_absorption_percent": 30.0}, "ground_state": {"method": "r²SCAN", "program": "dft", "energy_above_hull_meV_per_atom": 0, "magnetic_order": "ferromagnetic"}, "notes_on_the_results": {"notes": ["Spin–orbit coupling takes much of r²SCAN's gap, so this spectrum, which lacks it, may be far from the real one.", "Every transition is moved up by 0.89 eV, which makes the least direct gap 1.11 eV, as in HSE06. The band gap in HSE06 is 1.03 eV, and without a phonon or the flip of a spin nothing is absorbed between the two.", "The transition across r²SCAN's least direct gap, at Γ, is forbidden or nearly so: its Kane energy 2|p|²/m is under 0.01 eV. The first transition at that point whose mean Kane energy is 1 eV or more lies 2.28 eV higher. But absorption is strong just above that gap, so the transition across the least direct gap doesn't describe the edge.", "Some polarisation reaches 1 per μm at 1.11 eV, and at 1.19 eV all of them do, a spread of 0.08 eV. By axis, it is first reached at 1.19 eV along a, 1.11 eV along b and 1.11 eV along c.", "Up to 8 eV, the mean ε₂, smoothed, has peaks of 10 at 1.4 eV and 8.3 at 3.4 eV.", "Light of 589 nm lies above the direct gap, so the index there is the real part of a complex one, which we haven't tested and which can change fast with the wavelength. The mean index doesn't rise from 656 nm to 486, where it is 3.23 and 3.09, so it has no Abbe number.", "Sunlight (AM1.5G) offers 46.5 mA/cm² above the band gap of 1.03 eV, of which a film 500 nm thick on a mirror, with no reflection at its front, absorbs 44.0 by direct transitions. With only the radiative loss of a perfect absorber with that gap, a film's efficiency would be 30.0%. That is as uncertain as the absorption near the edge.", "The shift exceeds the gap that it corrects, so the strength of the absorption near the edge is uncertain. Where that absorption is strong, the index is uncertain too, even at long wavelengths. In a magnet one shift for all transitions is crude, and those within an ion's own shell, which colour many such crystals, are missing. With uranium, spin–orbit coupling could lower the edge by anything from almost nothing to about 1.2 eV, depending on which states form it. If p, d or f levels of uranium form a band edge, spin–orbit coupling mixes them, which can brighten a weak or forbidden transition, though not one that parity forbids, and can shrink the spread between polarisations. r²SCAN misplaces the f levels of uranium, so the transitions from or to them are unreliable."]}, "run_times": {"this_property": ["HSE06 single point with band energies (14 atoms, 3×3×3 k-mesh, bands at 4 k-points, spin-polarised): 21 min on 16 vCPUs (AMD EPYC).", "PBEsol+U single point, 2 runs (14 atoms, 16 k-points, spin-polarised): 28 s to 3.7 min each on 4 vCPUs (AMD EPYC).", "PBEsol+U search for the lowest filling of the orbitals (14 atoms, 16 k-points, spin-polarised, light settings): 5.8 min on 4 vCPUs (AMD EPYC).", "HSE06 single point with band energies, with its SCF unconverged, 2 runs (14 atoms, 3×3×3 k-mesh, bands at 4 k-points, spin-polarised): 1.7 to 2.8 min each on 16 vCPUs (AMD EPYC).", "r²SCAN single point with independent-particle optics, with its SCF unconverged, 2 runs (14 atoms, 288 k-points, 116 empty bands, spin-polarised): 6.4 to 13 min each on 16 vCPUs (AMD EPYC).", "r²SCAN single point with independent-particle optics (14 atoms, 288 k-points, 116 empty bands, spin-polarised): 18 min on 32 vCPUs (AMD EPYC).", "r²SCAN single point with independent-particle optics (14 atoms, 288 k-points, 1 k-point for the optics, 76 empty bands, spin-polarised): 11 min on 16 vCPUs (AMD EPYC).", "Together these used 25 vCPU-hours."]}}